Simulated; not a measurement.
{"formula": "Ca2Ag3Ga4Sn", "space_group": "P-4m2", "property": "optical response and colour of a metal", "method": {"name": "r²SCAN", "program": "dft", "known_error": "In our tests on 21 metals, its reflectance near 633 nm missed the measured one by 4 percentage points in the median, but by 19 to 28 in copper, TiN and AuAl₂, and in an earlier test by 38 in VN."}, "notes": ["The spectrum is that of independent particles, without local fields or spin–orbit coupling. The free electrons' damping isn't calculated, but taken as 0.1 eV. The transitions between bands are smeared by 0.1 eV, and their lifetimes, which would smooth peaks and dips, are left out.", "A reflectance is a flat surface's at normal incidence, and the colour is that of its mirror reflection in daylight. They and ε are means over polarisations. The film is free-standing and has that mean ε, and the sunlight is AM1.5G. The sphere is far smaller than the wavelength, and a value for a range is a mean over photon energy. The dip is the lowest clear local minimum from 390 to 750 nm, and its place is only rough.", "r²SCAN puts the filled d bands of Ag too high, so any transitions from them begin too low, in a true metal by some tenths of an eV.", "The lowest plasmon is taken as the first energy at which ε₁ rises through zero with an ε₂ under 2, or under 5 if that zero is sharp. The strongest peak of energy loss can lie far higher. Over 8 eV ε₁ often grazes zero, so the plasmon can be many eV wide, and another zero could have counted. Its energy hasn't been tested against measurement.", "The remaining notes are on the crystal's structure and ground state.", "r²SCAN puts grey tin, the reference for Sn, about 0.1 eV per atom too far below white tin, the metal (against the real difference in Mehl et al., arXiv:2010.07168). So a metal's formation energy can be about 0.1 eV too high for each Sn atom, as our fit to measured intermetallics also finds, with a wide scatter. That changes its energy above the hull only where elemental Sn is a competing phase."], "values": {"unscreened_plasma_energy_of_free_electrons_eV": 5.25, "least_unscreened_plasma_energy_over_polarisations_eV": 4.38, "polarisation_of_plasmon_and_onset": "across c", "lowest_plasmon_eV": 12.24, "interband_onset_eV": null, "reflectance_percent": {"450 nm": 59, "550 nm": 53, "633 nm": 53, "650 nm": 53}, "permittivity_at_633_nm": {"ε1": -1.8, "ε2": 16}, "dip_in_reflectance": {"wavelength_nm": 570, "reflectance_percent": 51}, "interband_ε2": {"0.5 eV": 77, "0.75 eV": 53, "1 eV": 24, "1.25 eV": 14, "1.5 eV": 12, "2 eV": 16, "3 eV": 13, "5 eV": 4.6}, "plasmonic_quality_−ε1/ε2_at_633_nm": 0.11, "colour_CIELAB": {"L*": 78, "a*": 0, "b*": -5, "C*": 5}, "sunlight_absorbed_by_an_opaque_piece_percent": 36, "daylight_through_a_10_nm_film_percent": 25, "width_of_hyperbolic_range_eV": 0.0, "absorption_of_a_small_sphere_in_water_um2_per_um3": {"400 to 700 nm": 16, "700 to 1350 nm": 6.9}, "mean_interband_ε2_from_800_to_2500_nm": 33}, "structure": {"cell": {"a": 4.269, "c": 11.615}, "sites": [["Ca", "2g", 0, 0.5, 0.257], ["Ag", "1a", 0, 0, 0], ["Ag", "2g", 0, 0.5, 0.6351], ["Ga", "1c", 0.5, 0.5, 0.5], ["Ga", "1d", 0, 0, 0.5], ["Ga", "2g", 0, 0.5, 0.8517], ["Sn", "1b", 0.5, 0.5, 0]], "relaxed_in": "r²SCAN", "starting_structure": "a calculated one from the Alexandria database"}, "ground_state": {"method": "r²SCAN", "program": "dft", "energy_above_hull_meV_per_atom": 67, "magnetic_order": "none"}, "notes_on_the_results": {"notes": ["The free electrons' plasma energy is 5.25 eV (5.6 across c and 4.4 along c). The plasmon is given for light polarised across c, where the crystal conducts best. With the transitions between bands, the lowest plasmon lies at 12.24 eV, where that polarisation's ε₁ rises through zero and ε₂, with the free electrons' part, is 0.61.", "Up to 8 eV, the mean ε₂ of the transitions between bands has a local peak of 18 at 2.4 eV. For light polarised across c, the ε₂ of the transitions between bands is already over 1 at 0.3 eV, the lowest energy that is looked at, so no onset is given. A clear window, in which it stays under 1 just above the plasmon, is looked for only where the plasmon lies under 5 eV.", "At 633 nm, depending on the polarisation, it reflects 55% across c and 49% along c, a contrast of 6 points.", "The absorption of a small sphere of it in water has no strong, clear peak between 0.5 and 5 eV, but rises to 110 μm² per μm³ by 5 eV. The sphere's plasmon needs ε₁ near −3.5 and a small ε₂.", "From 2.04 eV to 2.45 eV, ε₁ is negative for one polarisation and positive for another. But to count as hyperbolic it has to be larger in size than ε₂ in both, and no such range is 0.05 eV wide. Within that stretch it comes nearest at 2.28 eV, where ε is −2.9 + 20i across c and 2.2 + 16i along c."]}, "run_times": {"this_property": ["r²SCAN single point with independent-particle optics (10 atoms, 294 k-points, 147-point k-mesh for the optics, 145 bands, k·p interpolation between the k-points): 77 s on 4 vCPUs (AMD EPYC)."]}}